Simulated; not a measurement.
{"formula": "Sr2CdRhO6", "space_group": "P2_1/c", "property": "orbital make-up of the electronic states", "method": {"name": "r²SCAN, with Löwdin's projections of the states", "program": "our DFT code", "known_error": "In our tests on 61 crystals, our DFT code and VASP agreed within 0.05 eV on a centre and 1 point on a share nine times in ten, but another choice of orbitals often changes a share by 10 to 60% of itself, and typically moves a centre by 0.1 eV, or by 0.3 for an early metal's d and 0.7 for a metal's p."}, "notes": ["Our DFT code projects the states on free atoms' orbitals, made orthogonal by Löwdin's method, and our own script averages over energy, so counts and shares are approximate.", "A shell's centre is the mean energy of the middle 80% of its filled states, over all its element's atoms, and its marks are the means around their 10% and 90% points. Its count includes its share of the bonds, so a formally empty shell has one too.", "What a shell has below the lowest energy that is counted, as in the 2s bands of N, O and F, is left out, so its count can be short.", "In our tests against measurement (in arXiv:1505.05245 and arXiv:2007.11150), r²SCAN put the d states of Zn and Cd 1.6 to 3.2 eV too high.", "Energies are from the valence-band top, and states are counted down to −12 eV, or −17 for Cd 4d. A shell may have gaps between its marks, so its centre is a mean and needn't be a level. Weight in a distant band can pull a mark far out, and the centre too.", "The shares of the highest filled and the lowest empty state are means over any states that are degenerate with them. Those within 0.3 eV can differ, since a flatter band nearby can outweigh that state.", "The rest of the states lies in shells that aren't named, such as most elements' outer s, or in no orbital, as between the atoms. Most metals' empty p shells aren't projected on, so their neighbours' counts and shares take in part of that weight.", "The empty d shell of Sr is projected on for the shares, and not for the counts.", "The d shell of Sr is wide enough to take in part of the neighbours' states, so its weight in the filled states can be too high.", "The remaining notes are on the crystal's structure and ground state.", "r²SCAN can choose the wrong magnetic order, or give one to a crystal that really has none."], "caution": "The crystal's structure or ground state is in some doubt; see the notes after the results.", "values": {"filled_shells": {"Cd 4d": {"electrons_per_atom": 9.9, "centre_eV": -6.6, "lower_mark_eV": -7.1, "upper_mark_eV": -4.5}, "Rh 4d": {"electrons_per_atom": 6.4, "centre_eV": -4.57, "lower_mark_eV": -6.0, "upper_mark_eV": -0.8}, "O 2p": {"electrons_per_atom": 5.1, "centre_eV": -1.91, "lower_mark_eV": -5.2, "upper_mark_eV": -0.3}}, "shares_within_0.3_eV_of_the_valence_band_top_percent": {"O 2p": 83, "Rh 4d": 10, "Cd 4d": 3, "Sr 4d": 2, "the rest": 2}, "shares_within_0.3_eV_of_the_conduction_band_bottom_percent": {"O 2p": 48, "Rh 4d": 45, "Sr 4d": 3, "Cd 4d": 1, "the rest": 4}, "shares_of_the_highest_filled_state_percent": {"O 2p": 83, "Rh 4d": 10, "Cd 4d": 3, "Sr 4d": 2, "the rest": 2}, "shares_of_the_lowest_empty_state_percent": {"Rh 4d": 47, "O 2p": 43, "Sr 4d": 4, "Cd 4d": 1, "the rest": 5}}, "structure": {"cell": {"a": 5.698, "b": 5.832, "c": 9.876, "beta": 125.01}, "sites": [["Sr", "4e", 0.26, 0.0482, 0.7496], ["Cd", "2a", 0, 0, 0], ["Rh", "2d", 0.5, 0, 0.5], ["O", "4e", 0.1884, 0.0242, 0.2697], ["O", "4e", 0.2663, 0.6878, 0.0397], ["O", "4e", 0.3618, 0.2279, 0.0458]], "relaxed_in": "r²SCAN", "starting_structure": "a calculated one from the Alexandria database"}, "ground_state": {"method": "r²SCAN", "program": "our DFT code", "energy_above_hull_meV_per_atom": 4, "magnetic_order": "antiferromagnetic"}, "notes_on_the_results": {"notes": ["The remaining notes are on the crystal's structure and ground state.", "Without a U, the gap in r²SCAN of a compound with moments on an open d shell can be several times too narrow.", "The ground state leaves out spin–orbit coupling, which is strong on Rh, and can change or remove the moments, and with them the order and any gap."]}, "run_times": {"this_property": ["Our DFT code, r²SCAN single point with density of states, 2 runs (40 atoms, 60 k-points, 350-point k-mesh for the density of states, spin-polarised): 3.4 to 8.5 min each on 16 vCPUs.", "Of these, the runs added for the analysis of the shells (methods run: r²SCAN) used 54 vCPU-minutes.", "Of these, the runs added for the analysis of the band edges (methods run: r²SCAN) used 2.3 vCPU-hours.", "A calculation may also rest on runs that weren't added for it."]}}